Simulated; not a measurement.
{"fragment": "CH3C(CH)CH", "formula": "C4H5", "face": "θ-CuAl₂(101)", "about": "Part of a network of reactions for the thermal atomic layer deposition of CuAl2 on itself. The slab was cut from the crystal at rev-vdW-DF2's lattice (a = 6.044, c = 4.870 Å), and is 6.3 Å thick, with its lowest 42% of atoms held and Al and Cu outermost. In rev-vdW-DF2 its surface energy is 20% above that of the lowest face that was tried, (001), at chemical potentials midway between those of the film's equilibria with its two neighbouring solids. In rev-vdW-DF2's tests of this slab with Cl, CO and an adatom, a finer k-mesh than the energies' moved an energy of adsorption by up to 0.03 eV (2.5%), a wider cell (where the site was the same) by 0.01 eV (1.1%), and more held layers by 0.11 eV (10.4%), where the percentages are of those energies' mean size. By rev-vdW-DF2's static energies this ending would take up more Al even at the film's Al-poor limit, so a lone fragment here binds to a face that would probably be partly covered. The film is taken to be this form of the crystal, though it may grow in another, or be amorphous.", "method": "Plane-wave PAW DFT. rev-vdW-DF2 made the structures and vibrations, from starts that learned potentials proposed, and r²SCAN+rVV10, optB88-vdW and RPBE are single points on those structures. optB88-vdW is close kin to rev-vdW-DF2, so their agreement shows little, and RPBE has no dispersion, so it binds large fragments too weakly. A star marks what is adsorbed. Each fragment is alone in its cell on a clean face, where a film that grows is crowded and rough. Energies are electronic, with no zero-point energy unless they say so. The slab is Al48Cu24, with its lowest 30 atoms held, in a cell of 1.41 nm² by 22.5 Å, with a dipole correction. Its k-mesh is 2×2 shifted for structures and 3×3 shifted for energies, which are extrapolated from a Gaussian smearing of 0.2 eV. Each energy had a search for lower electronic states. rev-vdW-DF2's also tested for a magnet, and the other methods have spin only where it found one. Free molecules and solids were relaxed in rev-vdW-DF2 too, in cells and meshes of their own, and each method has one cutoff for them and the slab. Atoms count as bonded within 1.22 times the sum of their covalent radii plus 0.1 Å, and hollows of different stacking aren't told apart. Wavenumbers are with the slab held still, so by the reduced mass the stretch of a bond to one of its atoms is too low, by up to about half where that atom is much the lighter.", "search": "The learned potential PET-MAD relaxed 112 starts, which were made by docking it at random sites. It then tried 64 changes to the lowest. Another learned potential relaxed 144 more starts. DFT relaxed 5 of the proposed structures.", "known_errors": ["Against 9 binding energies of H, O and small molecules on Ru, Rh and Ir, derived from measurements, the mean absolute error was 0.33 eV (29% of the mean size) in rev-vdW-DF2, 0.49 (43%) in r²SCAN+rVV10, 0.33 (29%) in optB88-vdW and 0.29 (25%) in RPBE. In rev-vdW-DF2, all of them were too strong. RPBE's error is mostly that of NH₃ and two alkanes, which it binds too weakly or not at all. In rev-vdW-DF2, 7 differences between them of over 0.2 eV (0.61 on average) were 25% off, and 100% had the right sign. So rev-vdW-DF2 missed our pass mark (0.2 eV and 25%, with differences under 50% off and 85% right in sign). Trends between faces are barely tested. No measured case had a halogen, a precursor or a large ligand, or was on Mo or a compound.", "A random 75 early fragments were searched again, about three times as hard and from another seed. In rev-vdW-DF2 that found a state over 0.1 eV lower (3% of a mean formation energy) in 6 of them, by at most 0.8 eV. The larger ones among them had had about 50 to 65 starts on PET-MAD, where later ones have 112."], "first_starts_that_became_something_else_on_PET-MAD": {"cyclo[C(CH3)CHCH]*": 13}, "formation_energy_eV": {"reaction": "4 CH4(g) → CH3C(CH)CH* + 5.5 H2(g)", "rev-vdW-DF2": 4.07, "r²SCAN+rVV10": 4.51, "optB88-vdW": 3.95, "RPBE": 5.18, "range": "1.23 eV, 28% of their mean size (0.56 eV without RPBE)", "signs": "agree"}, "in_rev-vdW-DF2": {"bonded": "C to 2 Al; C to 1 Al and 1 Cu", "bonds_to_the_slab_Å": {"C1–Al(s)": [2.02, 2.1], "C4–Al(s)": [2.0], "C4–Cu(s)": [2.1]}, "own_bonds_Å": {"C1–H2": 1.1, "C1–C3": 1.45, "C3–C4": 1.41, "C4–H5": 1.1, "C3–C6": 1.51, "C6–H7": 1.1, "C6–H8": 1.1, "C6–H9": 1.1}, "bader_charge_e": -1.92, "bader_charges_e": {"C1": -1.18, "H2": -0.0, "C3": 0.01, "C4": -0.81, "H5": 0.01, "C6": 0.02, "H7": 0.01, "H8": 0.02, "H9": 0.02}, "work_function_eV": {"clean": 4.6, "with_it": 4.29}, "d_band_centre_of_the_bonded_atoms_when_clean_eV": -3.3, "largest_move_of_a_slab_atom_Å": 1.08, "wavenumbers_cm-1": "40 95 141 267 275 300 326 558 577 612 776 792 884 982 997 1080 1157 1282 1335 1353 1422 1434 2925 2938 2973 2981 3029", "poses_and_their_eV_above_it_on_the_structures_mesh": [["C to 2 Al; C to 1 Al and 1 Cu", 0.0], ["C to 1 Al and 1 Cu (×2)", 0.03], ["C to 2 Al and 1 Cu; C to 1 Cu; C to 1 Al and 1 Cu", 0.08]], "structure_Å": "C1 0.00 0.00 1.38; H2 -0.37 -0.77 2.07; C3 0.81 0.99 2.05; C4 1.39 2.13 1.45; H5 2.04 2.70 2.14; C6 1.13 0.70 3.50; H7 1.72 1.50 3.96; H8 0.21 0.56 4.07; H9 1.70 -0.25 3.57; Al(s) 1.08 -0.85 -0.22; Al(s) -1.44 0.42 0.03; Cu(s) 2.41 1.43 -0.25; Al(s) 0.68 3.29 0.00"}, "notes_on_the_results": {"doubts": ["It moves an atom of the slab by 1.08 Å, so it doesn't simply lie on the face as that was cut."]}, "run_times": ["a search for a fragment's poses with the learned potential PET-MAD (81 atoms): 645 s on 16 vCPUs (Intel Xeon).", "relaxations with a learned potential, and not DFT (81 atoms): 8 s on one shared H100.", "rev-vdW-DF2 relaxation of a slab, 6 runs (72 to 81 atoms): 53 to 569 s each on 16 vCPUs (AMD EPYC, Intel Xeon).", "rev-vdW-DF2 single point on a slab, with a search for lower electronic states, 4 runs (72 to 81 atoms): 18 to 307 s each on 16 vCPUs (AMD EPYC, Intel Xeon).", "r²SCAN+rVV10 single point on a slab, with a search for lower electronic states, 2 runs (72 to 81 atoms): 152 to 238 s each on 16 vCPUs (Intel Xeon).", "optB88-vdW single point on a slab, with a search for lower electronic states, 2 runs (72 to 81 atoms): 28 to 52 s each on 16 vCPUs (AMD EPYC).", "RPBE single point on a slab, with a search for lower electronic states, 2 runs (72 to 81 atoms): 21 to 103 s each on 16 vCPUs (AMD EPYC, Intel Xeon).", "rev-vdW-DF2 force constants of an adsorbate by finite differences in the DFT code, 2 runs (81 atoms): 269 to 491 s each on 16 vCPUs (AMD EPYC, Intel Xeon)."]}